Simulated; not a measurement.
{"formula": "YIr5Si2", "space_group": "Immm", "property": "orbital make-up of the electronic states", "method": {"name": "r²SCAN, with Löwdin's projections of the states", "program": "our DFT code", "known_error": "In our tests on 61 crystals, our DFT code and VASP agreed within 0.05 eV on a centre and 1 point on a share nine times in ten, but another choice of orbitals often changes a share by 10 to 60% of itself, and typically moves a centre by 0.1 eV, or by 0.3 for an early metal's d and 0.7 for a metal's p."}, "notes": ["Our DFT code projects the states on free atoms' orbitals, made orthogonal by Löwdin's method, and our own script averages over energy, so counts and shares are approximate.", "A shell's centre is the mean energy of the middle 80% of its filled states, over all its element's atoms, and its marks are the means around their 10% and 90% points. Its count includes its share of the bonds, so a formally empty shell has one too.", "Energies are from the Fermi level, and states are counted down to −12 eV, or −17 for Y 4d and Si 3p. A shell may have gaps between its marks, so its centre is a mean and needn't be a level. Weight in a distant band can pull a mark far out, and the centre too.", "Densities of states are of both spins, and are converged to about 5%, except beside narrow peaks and in dips. Those at the Fermi level are averaged over about 0.1 eV, so beside a steep edge they take in its tail.", "The rest of the states lies in shells that aren't named, such as most elements' outer s, or in no orbital, as between the atoms. Most metals' empty p shells aren't projected on, so their neighbours' counts and shares take in part of that weight.", "The d shell of Y is wide enough to take in part of the neighbours' states, so its weight in the filled states and at the Fermi level can be too high.", "These states are calculated without spin–orbit coupling, which would split Ir 5d."], "values": {"filled_shells": {"Y 4d": {"electrons_per_atom": 2.0, "centre_eV": -2.87, "lower_mark_eV": -7.0, "upper_mark_eV": -0.6}, "Ir 5d": {"electrons_per_atom": 8.0, "centre_eV": -3.19, "lower_mark_eV": -6.0, "upper_mark_eV": -0.8}, "Si 3p": {"electrons_per_atom": 2.7, "centre_eV": -4.88, "lower_mark_eV": -7.2, "upper_mark_eV": -1.6}}, "states_at_the_fermi_level_per_eV_per_atom": 0.7, "mean_states_per_eV_per_atom_in_ranges_from_the_fermi_level": {"−1.5 to 0 eV": 0.89, "−0.3 to 0 eV": 0.72, "0 to 0.3 eV": 0.57, "0 to 1.5 eV": 0.37}, "shares_at_the_fermi_level_percent": {"Ir 5d": 75, "Si 3p": 7, "Y 4d": 7, "the rest": 10}, "states_at_the_fermi_level_per_eV_per_atom_of_its_element": {"Y 4d": 0.39, "Ir 5d": 0.84, "Si 3p": 0.21}}, "structure": {"cell": {"a": 3.853, "b": 6.832, "c": 9.565}, "sites": [["Y", "2a", 0, 0, 0], ["Ir", "2d", 0.5, 0, 0.5], ["Ir", "8l", 0, 0.2007, 0.356], ["Si", "4j", 0.5, 0, 0.2553]], "relaxed_in": "r²SCAN", "starting_structure": "a calculated one from the Alexandria database"}, "ground_state": {"method": "r²SCAN", "program": "our DFT code", "energy_above_hull_meV_per_atom": 89, "magnetic_order": "none"}, "notes_on_the_results": {"notes": ["Within 1.5 eV of the Fermi level the density of states, per eV and atom and averaged over about 0.1 eV, is highest (1.10) at −1.05 eV. Within 1.5 eV of the Fermi level it is lowest (0.21) at +1.05 eV."]}, "run_times": {"this_property": ["Our DFT code, r²SCAN single point with density of states (8 atoms, 11×11×11 k-mesh, 20×20×20 k-mesh for the density of states): 64 s on 16 vCPUs (Intel Xeon)."]}}